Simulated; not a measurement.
{"formula": "LaY2Ag6", "space_group": "P6/mmm", "property": "plasma frequency and Fermi velocity", "method": {"name": "r²SCAN", "program": "The DFT code and BoltzTraP2 26.3.1", "known_error": "In our tests on 28 metals, its plasma frequencies missed the measured ones by 13% in the median and were mostly too high, most of all in the magnets Fe and FeSn, at 1.7 and 2.6 times the measured."}, "notes": ["BoltzTraP2 interpolated the bands from 1404 irreducible k-points. The sums over the Fermi surface are at 300 K, without spin–orbit coupling. The plasma frequency is Drude's, unscreened. All electrons are taken to have one mean free path λ, which isn't calculated. Correlations that make electrons heavier are left out."], "structure": {"cell": {"a": 8.222, "c": 3.512}, "sites": [["La", "1a", 0, 0, 0], ["Y", "2c", "1/3", "2/3", 0], ["Ag", "6k", 0.3363, 0, 0.5]], "relaxed_in": "r²SCAN", "starting_structure": "a calculated one from the Alexandria database"}, "values": {"plasma_frequency_eV": 4.52, "rms_fermi_velocity_1e5_m_per_s": 4.94, "resistivity_times_mean_free_path_1e-16_ohm_m2": 12.9, "lowest_plasma_frequency_eV": 3.82, "highest_plasma_frequency_eV": 4.83, "resistivity_times_mean_free_path_along_best_axis_1e-16_ohm_m2": 11.6, "resistivity_times_mean_free_path_along_worst_axis_1e-16_ohm_m2": 16.7}, "ground_state": {"method": "r²SCAN", "program": "dft", "energy_above_hull_meV_per_atom": 53, "magnetic_order": "none"}, "notes_on_the_results": {"notes": ["The plasma frequency is 4.83 eV in the ab plane and 3.82 along c, with a root mean square of 4.52. On their own k-mesh, these sums have 0.73 states per eV and atom at the Fermi level.", "The resistivity times λ is 11.6 × 10⁻¹⁶ Ω m² in the ab plane and 16.7 along c, with a harmonic mean of 12.9."]}, "run_times": {"this_property": ["r²SCAN single point with band energies, 2 runs (9 atoms, 275 k-points): 17 s (bands at 49 k-points) and 24 s (bands at 100 k-points) on 4 vCPUs (AMD EPYC).", "r²SCAN single point with band energies, 8 runs (9 atoms, 275 k-points): from 7 s (bands at 224 k-points) to 19 s (bands at 702 k-points) on 16 vCPUs (AMD EPYC), summing to 2.0 min.", "BoltzTraP2, band interpolation and Boltzmann transport, 5 runs (9 atoms, 7 bands): from 4 s (49 irreducible k-points) to 20 s (1,404 irreducible k-points) on 4 vCPUs (AMD EPYC), summing to 45 s.", "Together these used 37 vCPU-minutes."]}}